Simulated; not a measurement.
{"material": "amorphous SiO₂/largely crystalline HfO₂ with an oxide layer of 50% Ba and 50% Ta", "family": "dipole layers between amorphous silica and largely crystalline hafnia", "design": {"dopant": "Ta", "codopant": "Ba", "share": 50}, "added_cations_1e14_per_cm2": {"Ba": 3.63, "Ta": 3.63}, "method": "Learned potentials made this structure. NEP89 quenched the two films, and PET-MAD relaxed them, and then, with every mass set to 25 u, melted the middle of the stack at 5000 K, held it at 3200 K for 4.5 ps, cooled it to 1400 K in 9 ps and then to 100 K, and relaxed it. r²SCAN at 500 eV (PAW, Γ point, dipole correction) then relaxed it for up to 12 steps, towards 0.12 eV/Å. Atoms tagged 0 stayed where the potentials put them, and those tagged 2 moved as one body. The undoped stacks' and crystalline oxides' values were calculated beforehand in the DFT code, with the same PAW files. A threshold shift is the vacuum step of a blank, which is the same stack with a layer of HfO₂, less this stack's.", "check_against_measurements": "This method missed its check: for six elements, differences between mean shifts were 0.32 V off, where 0.25 was allowed and predicting no change gives 0.44. That supports a large change's direction, and not its size. The other quantities are unchecked. No measured shift was compared for Ba.", "limits": "There is no silicon channel, gate metal or fixed charge, and the layer was put at the interface by hand. The potentials have no explicit long-range electrostatics. PET-MAD's energies favour large dipoles more than r²SCAN's do, so it probably exaggerates differences between layers. The slab's free faces can set its gap. The melt's height is fixed by an assumed volume for each oxide, which the added thickness mostly repeats.", "note": "This is one small glass. Its step scatters from glass to glass by 0.6 to 1.2 V, depending on the layer, so only the mean of many is a prediction. A state's shares are as the DFT code divides it among the atoms, and another division would give other shares.", "zero_of_the_shifts": "The blank only adds HfO₂ to HfO₂, which should shift nothing, yet its vacuum step lies 0.26 ± 0.05 V from that of the stack with no layer, for an unknown cause. So the zero of these shifts is unsure by about that much, and those from the blank were mostly more negative than the measured ones.", "threshold_shift_of_all_cells_V": {"mean": -0.731, "standard_error": 0.082, "cells": 128, "mean_from_the_stack_with_no_layer": -0.466}, "r2SCAN": {"vacuum_step_hafnia_less_silica_eV": -2.66, "slab_gap_eV": 3.082, "highest_filled_state_shares": {"O": 0.94, "Si": 0.04, "Hf": 0.0, "Ta": 0.0, "Ba": 0.02}, "lowest_empty_state_shares": {"O": 0.4, "Si": 0.01, "Hf": 0.16, "Ta": 0.43, "Ba": 0.01}, "threshold_shift_V": 1.272, "largest_force_left_eV_per_angstrom": 0.057, "dopants": {"Ba": {"effective_coordination_number": 4.6, "oxygen_bond_angstrom": 2.656, "share_of_its_oxygens_on_Si": 0.71, "share_of_its_oxygens_on_Hf": 0.12}, "Ta": {"effective_coordination_number": 4.65, "oxygen_bond_angstrom": 1.914, "share_of_its_oxygens_on_Si": 0.17, "share_of_its_oxygens_on_Hf": 0.56}}, "Si_O_Si_bridges": 44, "oxygens_on_one_Si": 9, "O_O_bonds": 0}, "structure_from_the_learned_potentials": {"cell_angstrom": [10.5, 10.5, 30.0], "elements": "O O O Si O O Si Si O O O O O O Si O O Si Si O O O Si O O Si Si Si Si O O O Si Si O O O O O O O O O Si O Si O O O O O O Si Si Si O Si O Si O Si O O Si O Si Si O O O O O O O Hf O O O Hf O O O Hf O O O O Hf Hf Hf O Hf Hf Hf O Hf Hf O Hf O Hf Hf O O O Hf Hf O O O O O Hf O O O Hf O O O Hf Hf O Hf O Hf Hf O O O O O O O O O Hf O O O O O O O O O O Ta O O O O O Ta Ba O Ta O Ta Ba O O Ba Ba O O", "tags": "0010101110110011100001100000111101010111100011001100110001111111000011002121222112111212221121211121112122122111121222122221211111122211222212121111111111111111111111", "positions_angstrom": [[1.993, 1.491, 9.0], [4.124, 2.274, 7.604], [10.216, 4.139, 14.7], [9.264, 4.665, 6.079], [8.408, 9.081, 10.322], [5.684, 2.677, 5.572], [4.595, 10.005, 9.676], [3.862, 4.179, 11.227], [8.048, 1.061, 10.351], [8.797, 4.752, 7.634], [6.93, 8.498, 12.49], [0.89, 5.709, 9.776], [2.145, 7.383, 8.064], [10.11, 0.345, 8.756], [6.696, 5.207, 10.76], [0.156, 5.681, 12.33], [3.586, 3.65, 9.732], [0.971, 0.713, 7.993], [4.201, 2.12, 5.998], [4.209, 0.537, 5.636], [8.827, 8.846, 6.089], [4.101, 2.82, 12.1], [8.624, 10.432, 9.377], [0.707, 1.694, 6.71], [6.186, 9.282, 6.068], [2.077, 8.446, 6.831], [9.853, 7.606, 6.399], [4.667, 9.713, 6.456], [5.145, 1.574, 11.829], [2.008, 9.064, 12.617], [7.674, 4.292, 11.65], [6.611, 4.621, 9.243], [0.854, 7.152, 9.028], [1.037, 4.963, 11.253], [7.365, 2.613, 7.703], [5.173, 5.156, 11.393], [4.688, 10.034, 8.045], [3.107, 9.669, 10.241], [0.864, 1.937, 13.604], [0.888, 8.378, 10.201], [5.004, 0.516, 13.019], [10.065, 7.369, 8.025], [2.804, 2.816, 5.425], [7.881, 3.848, 8.62], [4.933, 0.968, 10.325], [8.089, 2.639, 11.138], [1.689, 9.894, 7.436], [1.978, 3.761, 7.702], [0.922, 3.286, 11.193], [7.15, 6.74, 10.638], [3.549, 8.567, 6.156], [7.71, 10.076, 8.092], [1.722, 9.507, 11.105], [0.42, 1.958, 11.979], [2.926, 2.761, 8.571], [8.186, 3.61, 5.406], [1.425, 3.113, 6.316], [5.7, 8.922, 10.177], [9.086, 4.73, 15.685], [8.295, 6.087, 15.31], [7.05, 8.338, 10.891], [9.301, 2.159, 12.19], [6.659, 2.165, 11.927], [0.438, 2.695, 15.001], [9.304, 6.249, 5.662], [7.235, 2.443, 6.081], [7.643, 9.903, 6.482], [7.726, 0.898, 5.79], [8.815, 3.283, 9.783], [2.636, 5.096, 11.724], [0.268, 4.088, 5.746], [0.856, 7.983, 5.847], [8.322, 4.798, 24.541], [9.429, 1.248, 20.814], [1.778, 3.045, 24.165], [6.881, 2.441, 18.473], [8.32, 1.298, 24.537], [0.306, 10.046, 22.78], [9.693, 8.295, 23.067], [4.196, 1.293, 20.96], [6.656, 10.027, 18.899], [0.304, 3.047, 22.778], [5.367, 8.332, 19.13], [9.638, 8.433, 17.504], [9.76, 5.215, 17.105], [3.029, 10.053, 22.582], [4.226, 8.328, 20.923], [1.778, 10.046, 24.168], [1.779, 6.544, 24.161], [7.029, 6.545, 24.169], [3.468, 7.042, 15.041], [2.886, 3.105, 20.527], [4.444, 8.298, 23.064], [2.741, 10.024, 20.495], [3.073, 8.298, 24.534], [7.977, 9.984, 20.492], [7.812, 6.401, 20.48], [6.898, 8.228, 20.717], [7.025, 3.045, 24.166], [1.753, 8.213, 20.631], [8.356, 6.891, 17.272], [0.111, 4.779, 19.215], [0.63, 1.297, 24.594], [7.51, 8.447, 16.152], [3.073, 4.795, 24.532], [9.692, 1.296, 23.066], [0.264, 1.373, 19.272], [5.881, 8.3, 24.594], [5.554, 3.045, 22.776], [4.096, 10.093, 19.008], [9.342, 3.036, 18.809], [1.863, 8.066, 17.188], [5.386, 1.181, 19.297], [3.031, 6.547, 22.578], [6.871, 4.686, 20.427], [5.557, 6.548, 22.779], [4.44, 1.295, 23.066], [0.632, 4.799, 24.591], [9.547, 8.705, 20.56], [8.28, 10.046, 22.583], [7.028, 10.046, 24.166], [9.69, 4.796, 23.066], [8.323, 8.296, 24.539], [7.935, 3.042, 20.463], [0.632, 8.293, 24.592], [2.864, 6.392, 20.479], [0.494, 8.138, 19.046], [4.074, 2.809, 18.893], [1.163, 10.108, 18.977], [9.165, 0.509, 18.092], [9.401, 4.677, 20.892], [8.279, 6.546, 22.583], [0.307, 6.545, 22.772], [5.88, 4.796, 24.591], [1.486, 3.02, 18.579], [1.402, 6.304, 18.917], [4.444, 4.796, 23.062], [5.878, 1.295, 24.592], [3.026, 3.042, 22.579], [3.071, 1.298, 24.542], [4.069, 4.772, 20.986], [8.276, 3.05, 22.582], [1.686, 1.38, 20.7], [5.559, 10.047, 22.773], [9.372, 6.514, 19.163], [1.839, 2.861, 15.764], [9.965, 1.948, 16.061], [3.394, 7.064, 16.91], [4.018, 6.751, 18.897], [9.742, 9.743, 14.943], [7.923, 3.651, 16.055], [4.258, 2.0, 16.43], [6.835, 1.322, 20.755], [8.759, 9.801, 16.433], [0.955, 7.207, 13.969], [3.486, 4.988, 16.894], [8.239, 2.161, 17.186], [6.878, 6.857, 18.564], [3.136, 3.189, 17.171], [7.74, 0.198, 13.268], [1.553, 4.634, 20.658], [0.905, 0.52, 11.35], [5.887, 6.849, 14.026], [3.096, 0.248, 14.495], [7.495, 0.798, 16.114], [4.846, 8.228, 17.074]]}, "structure_after_r2SCAN": {"cell_angstrom": [10.5, 10.5, 30.0], "elements": "O O O Si O O Si Si O O O O O O Si O O Si Si O O O Si O O Si Si Si Si O O O Si Si O O O O O O O O O Si O Si O O O O O O Si Si Si O Si O Si O Si O O Si O Si Si O O O O O O O Hf O O O Hf O O O Hf O O O O Hf Hf Hf O Hf Hf Hf O Hf Hf O Hf O Hf Hf O O O Hf Hf O O O O O Hf O O O Hf O O O Hf Hf O Hf O Hf Hf O O O O O O O O O Hf O O O O O O O O O O Ta O O O O O Ta Ba O Ta O Ta Ba O O Ba Ba O O", "tags": "0010101110110011100001100000111101010111100011001100110001111111000011002121222112111212221121211121112122122111121222122221211111122211222212121111111111111111111111", "positions_angstrom": [[1.993, 1.491, 9.0], [4.124, 2.274, 7.604], [10.598, 3.783, 14.512], [9.264, 4.665, 6.079], [8.408, 9.088, 10.341], [5.684, 2.677, 5.572], [4.622, 10.011, 9.664], [3.874, 4.146, 11.233], [8.101, 1.07, 10.354], [8.797, 4.752, 7.634], [6.961, 8.427, 12.497], [0.917, 5.69, 9.747], [2.145, 7.383, 8.064], [10.11, 0.345, 8.756], [6.697, 5.19, 10.743], [0.106, 5.545, 12.261], [3.597, 3.635, 9.738], [0.971, 0.713, 7.993], [4.201, 2.12, 5.998], [4.209, 0.537, 5.636], [8.827, 8.846, 6.089], [4.168, 2.794, 12.103], [8.632, 10.429, 9.368], [0.707, 1.694, 6.71], [6.186, 9.282, 6.068], [2.077, 8.446, 6.831], [9.853, 7.606, 6.399], [4.667, 9.713, 6.456], [5.228, 1.566, 11.793], [2.048, 9.013, 12.548], [7.694, 4.321, 11.665], [6.601, 4.598, 9.242], [0.854, 7.152, 9.028], [1.035, 4.885, 11.187], [7.365, 2.613, 7.703], [5.181, 5.134, 11.39], [4.688, 10.034, 8.045], [3.135, 9.656, 10.212], [1.101, 1.654, 13.382], [0.884, 8.343, 10.188], [5.149, 0.446, 12.922], [10.065, 7.369, 8.025], [2.804, 2.816, 5.425], [7.881, 3.848, 8.62], [4.973, 0.982, 10.29], [8.148, 2.653, 11.142], [1.689, 9.894, 7.436], [1.978, 3.761, 7.702], [0.989, 3.207, 11.082], [7.142, 6.724, 10.617], [3.549, 8.567, 6.156], [7.71, 10.076, 8.092], [1.742, 9.466, 11.041], [0.49, 1.864, 11.838], [2.926, 2.761, 8.571], [8.186, 3.61, 5.406], [1.425, 3.113, 6.316], [5.717, 8.927, 10.189], [9.395, 4.269, 15.452], [8.616, 5.63, 15.113], [7.053, 8.319, 10.889], [9.399, 2.167, 12.162], [6.73, 2.179, 11.924], [0.786, 2.336, 14.814], [9.304, 6.249, 5.662], [7.235, 2.443, 6.081], [7.643, 9.903, 6.482], [7.726, 0.898, 5.79], [8.832, 3.313, 9.786], [2.62, 5.037, 11.732], [0.268, 4.088, 5.746], [0.856, 7.983, 5.847], [8.735, 4.242, 24.276], [9.84, 0.713, 20.562], [2.191, 2.49, 23.9], [7.274, 1.953, 18.276], [8.733, 0.743, 24.272], [0.72, 9.491, 22.515], [10.106, 7.74, 22.802], [4.602, 0.736, 20.698], [7.062, 9.471, 18.629], [0.718, 2.492, 22.513], [5.749, 7.78, 18.87], [9.971, 7.934, 17.273], [10.056, 4.687, 16.901], [3.442, 9.497, 22.317], [4.629, 7.804, 20.663], [2.192, 9.49, 23.903], [2.192, 5.989, 23.896], [7.442, 5.99, 23.904], [3.721, 6.576, 14.822], [3.28, 2.558, 20.26], [4.858, 7.742, 22.799], [3.138, 9.478, 20.225], [3.486, 7.742, 24.269], [8.377, 9.419, 20.244], [8.206, 5.849, 20.244], [7.292, 7.686, 20.481], [7.438, 2.49, 23.901], [2.154, 7.649, 20.339], [8.703, 6.38, 17.071], [0.491, 4.245, 18.95], [1.043, 0.741, 24.329], [7.771, 7.905, 16.019], [3.486, 4.24, 24.267], [10.106, 0.74, 22.801], [0.665, 0.836, 19.02], [6.295, 7.744, 24.329], [5.968, 2.489, 22.511], [4.485, 9.56, 18.732], [9.738, 2.511, 18.568], [2.194, 7.611, 16.967], [5.802, 0.635, 19.046], [3.444, 5.992, 22.313], [7.273, 4.133, 20.235], [5.97, 5.992, 22.514], [4.853, 0.74, 22.801], [1.045, 4.243, 24.326], [9.954, 8.176, 20.324], [8.694, 9.491, 22.318], [7.441, 9.491, 23.901], [10.104, 4.241, 22.802], [8.736, 7.74, 24.274], [8.332, 2.488, 20.213], [1.045, 7.738, 24.327], [3.244, 5.831, 20.21], [0.905, 7.595, 18.739], [4.466, 2.236, 18.631], [1.552, 9.575, 18.741], [9.557, 0.019, 17.821], [9.803, 4.136, 20.638], [8.692, 5.991, 22.318], [0.72, 5.99, 22.507], [6.294, 4.24, 24.326], [1.892, 2.491, 18.333], [1.81, 5.739, 18.594], [4.857, 4.24, 22.797], [6.292, 0.74, 24.327], [3.439, 2.486, 22.314], [3.484, 0.742, 24.277], [4.463, 4.216, 20.718], [8.69, 2.494, 22.317], [2.086, 0.84, 20.448], [5.972, 9.492, 22.508], [9.775, 5.999, 18.937], [2.209, 2.41, 15.552], [10.319, 1.549, 15.845], [3.707, 6.556, 16.663], [4.396, 6.222, 18.654], [9.917, 9.266, 14.717], [8.252, 3.153, 15.78], [4.662, 1.558, 16.122], [7.241, 0.756, 20.513], [8.994, 9.286, 16.236], [1.155, 7.019, 13.812], [3.928, 4.502, 16.641], [8.62, 1.695, 16.95], [7.239, 6.28, 18.368], [3.558, 2.711, 16.914], [7.89, 0.117, 13.148], [1.945, 4.098, 20.394], [0.865, 0.415, 11.189], [6.275, 6.471, 13.892], [3.31, -0.083, 14.35], [7.789, 0.334, 15.945], [5.193, 7.676, 16.821]]}, "run_times": ["melt and quench of 2 cells with the learned potential PET-MAD, 64 runs (166 atoms): 1,967 to 9,373 s each on 4 vCPUs (AMD EPYC, Intel Xeon).", "r²SCAN relaxation, 128 runs (166 atoms): 128 to 1,095 s each on 16 vCPUs (AMD EPYC, Intel Xeon).", "HSE06 single point, 4 runs (166 atoms): 546 to 1,048 s each on 16 vCPUs (AMD EPYC, Intel Xeon)."]}